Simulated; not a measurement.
{"formula": "LiBaGaSb2", "space_group": "I-4m2", "property": "refractive index and optical absorption", "method": {"name": "r²SCAN with spin–orbit coupling, by independent particles, with the shift that would give HSE06's gap without the coupling, and without excitons, local fields or phonons", "program": "dft"}, "notes": ["Optical spectrum by independent particles, in the DFT code with r²SCAN and spin–orbit coupling, on the structure that r²SCAN+rVV10 relaxed, without excitons, local fields or phonons. Each transition is smeared by 0.1 eV, which limits how well an onset is placed.", "The remaining notes are on the crystal's structure and ground state.", "With spin–orbit coupling a gap in r²SCAN+rVV10 is usually too narrow, so it needn't be nearer the real one than the gap without."], "caution": "Some of these results are doubtful; see the notes after them.", "values": {"refractive_index_at_589_nm": null, "onset_of_direct_absorption_at_1_per_μm_eV": null}, "structure": {"cell": {"a": 4.376, "c": 14.396}, "sites": [["Li", "2a", 0, 0, 0], ["Ba", "2c", 0, 0.5, 0.25], ["Ga", "2b", 0, 0, 0.5], ["Sb", "4f", 0, 0.5, 0.6163]], "relaxed_in": "r²SCAN+rVV10", "starting_structure": "a calculated one from the Alexandria database"}, "ground_state": {"method": "r²SCAN+rVV10", "program": "dft", "energy_above_hull_meV_per_atom": 13, "magnetic_order": "none"}, "notes_on_the_results": {"notes": ["Since the unshifted direct gap with the coupling is so narrow, none of the figures in these notes is given as a value.", "Every transition is moved up by 0.17 eV, which without the coupling would make the least direct gap 0.34 eV, as in HSE06. The coupling narrows r²SCAN's least direct gap by 0.13 eV, to 0.04 eV, which the shift makes 0.21 eV. It narrows r²SCAN's band gap by 0.14 eV, and the same change turns the 0.34 eV in HSE06 into 0.19 eV.", "Averaged over polarisations, absorption reaches 1 per μm (10⁴ cm⁻¹) at 0.21 eV, which is 0.01 eV above the band gap of 0.19 eV, and 10 per μm at 1.30 eV. At 589 nm (2.10 eV) it is 29 per μm.", "Some polarisation reaches 1 per μm at 0.21 eV, and at 0.56 eV all of them do, a spread of 0.35 eV. By axis, it is first reached at 0.56 eV across c and 0.21 eV along c.", "Up to 7 eV, the mean ε₂, smoothed by 0.1 eV, has a peak of 18 at 3.1 eV.", "With the ions held, the mean permittivity is 28.37 in the static limit, for a long-wave index of 5.33 and a birefringence of 3.157. At 589 nm the mean refractive index is 3.98 (3.83 across c and 4.33 along c), with a birefringence of 0.503. That photon's energy lies above the direct gap, so the index there is the real part of a complex one, and can change fast with the wavelength. The mean index doesn't rise from 656 nm to 486, where it is 4.01 and 3.98, so it has no Abbe number.", "Sunlight (AM1.5G) offers 69.0 mA/cm² above the band gap of 0.19 eV, of which a film 500 nm thick on a mirror, with no reflection at its front, absorbs 68.3. With only the radiative loss of a perfect absorber with that gap, the film's efficiency would be 1.3%.", "Without the coupling, by the same functional and shift, absorption would reach 1 per μm at 0.39 eV, which is 0.05 eV above its band gap of 0.34 eV; the spread between polarisations would be 0.44 eV; at 589 nm the absorption would be 28 per μm and the index 3.96; the film's efficiency would be 6.5%.", "The shift exceeds the unshifted direct gap with the coupling, so the strength of the absorption near the edge is uncertain. With the coupling the unshifted direct gap is under 0.15 eV. In this sum one k-point at so narrow a gap stands for its whole cell of the mesh, or is missed, so the absorption near the edge and the permittivity can be out several times over.", "The remaining notes are on the crystal's structure and ground state.", "In r²SCAN+rVV10, a gap as narrow as this crystal's is often half the real one, or less."], "on_the_method": {"known_error": "Our tests don't cover a spectrum that fails its checks."}}, "run_times": {"this_property": ["r²SCAN single point, 2 runs (5 atoms): 12 s (288 k-points) and 13 s (64 k-points) on 4 vCPUs (Intel Xeon).", "r²SCAN single point with band energies, 3 runs (5 atoms, 147 k-points): from 5 s (bands at 3 k-points) to 36 s (bands at 87 k-points) on 4 vCPUs (Intel Xeon), summing to 48 s.", "HSE06 single point with band energies, 3 runs (5 atoms, 147 k-points): from 24 s (bands at 3 k-points) to 32 s (bands at 5 k-points) on 16 vCPUs (Intel Xeon), summing to 84 s.", "r²SCAN+SOC single point with band energies (5 atoms, 100 k-points, with a search for the band edges over many further k-points): 12 s on 16 vCPUs (Intel Xeon).", "r²SCAN+SOC ground state and band symmetries (5 atoms, 6×6×6 k-mesh): 22 s on 16 vCPUs (Intel Xeon).", "r²SCAN+SOC single point with independent-particle optics (5 atoms, 432 k-points, 27,648-point k-mesh for the optics, 118 bands): 24 min on 16 vCPUs (Intel Xeon).", "r²SCAN single point with independent-particle optics (5 atoms, 432 k-points, 27,648-point k-mesh for the optics, 59 bands): 1.9 min on 16 vCPUs (Intel Xeon).", "r²SCAN single point with independent-particle optics (5 atoms, 243 k-points, 59 bands, k·p interpolation between the k-points): 32 s on 4 vCPUs (Intel Xeon).", "Together these used 7.5 vCPU-hours."]}}